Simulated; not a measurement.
{"formula": "BaCu2GeS4", "space_group": "P3_121", "property": "Seebeck coefficient against doping and temperature", "of": {"carriers": "electrons"}, "method": {"name": "Boltzmann equation at a constant relaxation time, on r²SCAN's bands with spin–orbit coupling", "program": "The DFT code and BoltzTraP2 26.3.1", "known_error": "In our only tests with gaps over 1 eV in r²SCAN, on three oxides and TiCoSb, whose gaps reach 2.2 eV, it fell short of all 14 measured coefficients, typically by a third. Our checks add no k-points between the lines that a note describes, so a value can occasionally be off by several times what they show, above all where many bands cross near an edge, as in a supercell."}, "notes": ["Each mass is that of one parabolic band with as many electrons and the same conductivity or Seebeck coefficient.", "The values without an axis are for grains of all orientations side by side.", "While one sign of carrier conducts, the coefficient depends on how the relaxation time changes with energy, and not on its length. The second set of values has scattering in proportion to the density of states, which in doped crystals missed measurements by more, nearly always falling short, and sometimes had the wrong sign.", "The highest power factor is sought among the dopings of 10¹⁷ to 10²¹ per cm³ that give the coefficient the carriers' own sign, and leave the Fermi level within 0.5 eV of the gap.", "Doping only moves the Fermi level in the static crystal's bands, which is crude at 10²¹ per cm³. Phonon drag and polarons are left out, and whether the crystal can be so doped or so heated isn't calculated.", "The remaining notes are on the crystal's structure and ground state.", "A measured crystal that otherwise matches it is reported with a distortion to a lower symmetry, which the calculated one lacks.", "r²SCAN puts Cu's and Ag's filled d levels too high, so such a compound's gap is typically 0.6 to 1.1 eV too narrow, and can close."], "values": {"net_doping_per_cm3": [1e+18, 1e+19, 1e+20, 1e+21], "seebeck_coefficient_microvolt_per_K": {"300 K": [-371, -212, -115, -36], "600 K": [-551, -359, -193, -64], "900 K": [-631, -434, -247, -87]}, "seebeck_coefficient_with_scattering_by_density_of_states_microvolt_per_K": {"300 K": [-258, -78, 0, 6], "600 K": [-397, -204, -50, 3], "900 K": [-487, -291, -112, -6]}, "seebeck_coefficient_by_axis_microvolt_per_K": {"a": {"300 K": [-370, -212, -114, -33], "600 K": [-550, -358, -192, -58], "900 K": [-627, -430, -243, -78]}, "c": {"300 K": [-372, -213, -116, -42], "600 K": [-554, -362, -196, -76], "900 K": [-638, -442, -256, -102]}}, "conductivity_over_relaxation_time_1e18_per_ohm_m_s": {"300 K": [0.091, 0.79, 5.2, 27], "600 K": [0.052, 0.51, 4.3, 25], "900 K": [0.037, 0.36, 3.3, 21]}, "conductivity_over_relaxation_time_by_axis_1e18_per_ohm_m_s": {"a": {"300 K": [0.092, 0.79, 5.2, 27], "600 K": [0.052, 0.51, 4.3, 24], "900 K": [0.036, 0.36, 3.3, 20]}, "c": {"300 K": [0.09, 0.78, 5.2, 27], "600 K": [0.052, 0.51, 4.3, 26], "900 K": [0.037, 0.37, 3.4, 23]}}, "undoped_seebeck_coefficient_microvolt_per_K": {"900 K": -566}, "undoped_seebeck_coefficient_with_scattering_by_density_of_states_microvolt_per_K": {"900 K": -737}, "undoped_seebeck_coefficient_by_axis_microvolt_per_K": {"a": {"900 K": -486}, "c": {"900 K": -751}}, "undoped_conductivity_over_relaxation_time_1e18_per_ohm_m_s": {"900 K": 0.00083}, "undoped_conductivity_over_relaxation_time_by_axis_1e18_per_ohm_m_s": {"a": {"900 K": 0.00086}, "c": {"900 K": 0.00076}}, "undoped_carriers_of_each_sign_per_cm3": {"900 K": 1.8e+16}, "fermi_level_above_the_conduction_band_bottom_eV": {"300 K": [-0.03, 0.04, 0.13, 0.31], "600 K": [-0.17, -0.05, 0.08, 0.29], "900 K": [-0.35, -0.17, 0.02, 0.26]}, "conductivity_mass_in_electron_masses": {"300 K": [0.31, 0.36, 0.54, 1.0], "600 K": [0.54, 0.56, 0.66, 1.1], "900 K": [0.77, 0.78, 0.85, 1.3]}, "seebeck_mass_in_electron_masses": {"300 K": [0.38, 0.5, 0.92, 1.2], "600 K": [0.78, 0.81, 0.98, 1.1], "900 K": [0.97, 0.98, 1.0, 1.0]}, "highest_power_factor_over_relaxation_time_1e10_W_per_m_K2_s": {"300 K": 6.9, "600 K": 17, "900 K": 24}, "doping_at_that_power_factor_per_cm3": {"300 K": 1e+20, "600 K": 2e+20, "900 K": 3e+20}, "seebeck_coefficient_at_that_power_factor_microvolt_per_K": {"300 K": -105, "600 K": -146, "900 K": -169}, "gap_of_these_bands_eV": 1.43}, "structure": {"cell": {"a": 6.229, "c": 15.446}, "sites": [["Ba", "3a", 0.4318, 0, "1/3"], ["Cu", "6c", 0.0684, 0.4218, 0.4221], ["Ge", "3b", 0.2886, 0, "5/6"], ["S", "6c", 0.0461, 0.5306, 0.0528], ["S", "6c", 0.0944, 0.7632, 0.498]], "relaxed_in": "r²SCAN", "starting_structure": "a measured one from the Crystallography Open Database"}, "ground_state": {"method": "r²SCAN", "program": "dft", "energy_above_hull_meV_per_atom": 0, "magnetic_order": "none"}, "notes_on_the_results": {"notes": ["The bands have a gap of 1.43 eV, against a gap of 1.46 eV without spin–orbit coupling.", "The sums count the calculated bands' states within 1.2 eV of the band edges, with BoltzTraP2's limit on the Fermi function's argument (fd._FD_XMAX) set to 60. For the second set, our script finds the mean squared velocity at each energy in bins of 0.005 meV, on up to eight randomly shifted k-meshes.", "BoltzTraP2 interpolated the bands from 271 k-points that symmetry leaves distinct, and misses further points near the edges by about 2 meV. The crystal's lattice planes lie up to 15.4 Å apart, so each k-point near a band edge was put on a line of 16 across the zone, at right angles to those planes. As a check, the sums were repeated with lines of half as many, and with a Fourier series that is smoother from one line to the next, each time with other random shifts. That changes the given tables of Seebeck coefficients and conductivities by 4% or less, with a coefficient's size taken as at least 86 μV/K and at most 500.", "The undoped values hang on the gap, and the coefficient above all on the assumption that electrons and holes have the same relaxation time. At 900 K they hold only for a perfect crystal, since a real one's defects can outnumber so few carriers. At 300 and 600 K so few carriers cross the gap that they aren't given.", "The remaining notes are on the crystal's structure and ground state.", "The crystal's relaxation began in space group P3_1 with 24 atoms in the primitive cell, and ended within 0.03 Å of the higher symmetry of space group P3_121."]}, "run_times": {"this_property": ["r²SCAN+SOC single point with band energies, 3 runs (24 atoms, 36 k-points): from 27 s (bands at 14 k-points) to 67 s (bands at 62 k-points) on 16 vCPUs, summing to 2.6 min.", "r²SCAN+SOC single point with band energies, 2 runs (24 atoms, 36 k-points, bands at 108 k-points): 8.2 to 35 min each on 16 vCPUs (Intel Xeon).", "BoltzTraP2, band interpolation and Boltzmann transport, 3 runs (24 atoms, 36 bands): from 19 s (139 irreducible k-points) to 28 s (271 irreducible k-points) on 4 vCPUs (AMD EPYC), summing to 69 s.", "Together these used 12 vCPU-hours."]}}